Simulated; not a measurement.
{"formula": "CrSnO4", "space_group": "C2/m", "property": "electronic permittivity and Born charges", "method": {"name": "HSE06 perturbation theory, with the ions held, on the structure from r²SCAN+U (U = 1 eV on Cr), in its magnetic order", "program": "dft", "known_error": "In our tests of HSE06 on 15 magnetic insulators, beside four in which it gave no value or didn't finish, the electronic permittivity was typically 6% from the measured one, and no crystal's mean error was much over 10%, except in two compounds of Eu, whose values were 20 and 51% too high."}, "notes": ["The indices and the reflectance, at normal incidence, hold well below the gap and above the vibrations, and the polarisability is by Clausius and Mossotti's relation. A single permittivity is a mean over directions, and the single index and the reflectance follow from the mean electronic permittivity. The principal indices are listed lowest first, and the birefringence is their spread.", "Tensors have x along a and y in the plane of a and b, and a Born tensor is that of the atom at its site's listed position, with a row for each direction of the field. An element's sites are numbered in the structure's order.", "The structure's stability wasn't tested in HSE06.", "The values leave out spin–orbit coupling.", "The remaining notes are on the crystal's structure and ground state.", "r²SCAN+U can choose the wrong magnetic order, or give one to a crystal that really has none.", "With a U, an order of the d orbitals can distort a crystal far more than it really does."], "caution": "Some of these results are doubtful; see the notes after them.", "structure": {"cell": {"a": 6.552, "b": 6.492, "c": 3.063, "beta": 91.56}, "sites": [["Cr", "2a", 0, 0, 0], ["Sn", "2d", 0, 0.5, 0.5], ["O", "4g", 0, 0.2942, 0], ["O", "4i", 0.1825, 0, 0.4882]], "relaxed_in": "r²SCAN+U (U = 1 eV on Cr)", "starting_structure": "a calculated one, made by putting other elements into a structure from the Materials Project or the Crystallography Open Database and relaxing it with the learned potential PET-OMat"}, "values": {"electronic_permittivity": 5.86, "refractive_index": 2.42, "principal_refractive_indices": [2.126, 2.373, 2.725], "birefringence": 0.599, "reflectance_below_the_gap": 0.172, "electronic_polarisability_Å3_per_formula_unit": 9.61, "electronic_permittivity_tensor": [[4.92, 0, 1.0], [0, 5.63, 0], [1.0, 0, 7.03]], "born_charges_e": [{"site": "Cr", "mean": 5.41, "tensor": [[3.01, 0, 1.41], [0, 5.99, 0], [0.83, 0, 7.23]]}, {"site": "Sn", "mean": 4.98, "tensor": [[5.54, 0, 0.02], [0, 5.04, 0], [0.93, 0, 4.35]]}, {"site": "O1", "mean": -2.6, "tensor": [[-1.39, 0, -0.11], [0, -4.22, 0], [-0.25, 0, -2.19]]}, {"site": "O2", "mean": -2.59, "tensor": [[-2.88, 0, -0.6], [0, -1.29, 0], [-0.63, 0, -3.6]]}]}, "ground_state": {"method": "r²SCAN+U", "program": "dft", "energy_above_hull_meV_per_atom": 80, "magnetic_order": "ferromagnetic"}, "notes_on_the_results": {"notes": ["Where the gap without exact exchange is narrow or closed, as it is here, HSE06's electronic permittivity can be far off.", "The remaining notes are on the crystal's structure and ground state.", "The crystal's relaxation began in space group Cmmm with 6 atoms in the primitive cell, and didn't keep that symmetry.", "Another structure of this formula, one from Alexandria in space group P2_1/c, lies 11 meV per atom below the crystal.", "In our tests on oxides of tetravalent or pentavalent Cr, so narrow a gap in r²SCAN with a U was typically a quarter of HSE06's. So it may be several times too narrow, though the only one that we could set against measurement was too wide."]}, "run_times": {"this_property": ["HSE06 single point (6 atoms, 128 k-points, spin-polarised): 1.7 min on 16 vCPUs (AMD EPYC).", "HSE06 DFPT permittivity and Born charges with their ground state (6 atoms, 128 k-points, further k-points of its own for the field's response, spin-polarised): 3.5 min on 16 vCPUs (AMD EPYC).", "Together these used 82 vCPU-minutes."]}}